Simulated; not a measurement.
{"formula": "Mn2MoO6", "space_group": "P4_2/mnm", "property": "magnetic moments under pressure", "method": {"name": "r²SCAN+U (U = 1.7 eV on Mn and 2.7 eV on Mo), from cells of slightly less and more volume with the shape and atoms relaxed, at 0 K", "program": "dft", "known_error": "In our tests of r²SCAN on three strongly magnetic metals, the net moment's fall with pressure was within 12% of the measured one in two of them, but three times too small in YFe₂, and in 29 crystals whose d ln m/d ln V was 1 or more, another meta-GGA found no magnetic order in half, and typically differed by a factor of two in the rest."}, "notes": ["The remaining notes are on the crystal's structure and ground state.", "r²SCAN+U can choose the wrong magnetic order, or give one to a crystal that really has none."], "caution": "The crystal's structure or ground state is in some doubt; see the notes after the results.", "structure": {"cell": {"a": 4.554, "c": 8.972}, "sites": [["Mn", "4e", 0, 0, 0.3333], ["Mo", "2a", 0, 0, 0], ["O", "4f", 0.3016, 0.3016, 0], ["O", "8j", 0.3063, 0.3063, 0.3309]], "relaxed_in": "r²SCAN+U (U = 1.7 eV on Mn and 2.7 eV on Mo)", "starting_structure": "a calculated one from the Alexandria database"}, "values": {"log_moment_slope_with_log_volume": 0.3, "hydrostatic_bulk_modulus_GPa": 174}, "ground_state": {"method": "r²SCAN+U", "program": "dft", "energy_above_hull_meV_per_atom": 41, "magnetic_order": "ferromagnetic"}, "notes_on_the_results": {"notes": ["With 2% less and more volume (steps of 0.02 in ln V), and the shape and atoms relaxed, in the same magnetic order, the pressure changes by +3.81 and −3.16 GPa, which is a bulk modulus of 174 GPa. Each 1% of volume changes a by 0.49% and c by 0.02%.", "The integral of the spin density's size, which is 1.00 μB per atom, changes by −0.66% when squeezed and by +0.53% when stretched, so d ln m/d ln V is 0.30. The net moment doesn't change.", "The remaining notes are on the crystal's structure and ground state.", "The crystal comes out as a metal with its U, which suits insulators: a U favours moments, and an order of charges or orbitals that would open a gap can be missed."]}, "run_times": {"this_property": ["r²SCAN+U relaxation in a fixed cell, 7 runs (18 atoms, 486 k-points, spin-polarised): from 36 s (2 steps) to 73 s (4 steps) on 16 vCPUs (Intel Xeon), summing to 5.7 min."]}}